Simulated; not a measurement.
{"formula": "MgTa2O6", "space_group": "P4_2/mnm", "property": "Raman spectrum", "method": {"name": "harmonic modes at Γ, from force constants, Born charges and Raman tensors by perturbation theory in r²SCAN, with Placzek's formula for a powder's areas at 532 nm and 300 K, off resonance", "program": "The DFT code, with our own scripts for the modes, their symmetries and their areas", "known_error": "In our tests on 40 insulators, half of 110 measured Raman lines were met within 1.4%, and nine in ten within 7%; the line of largest area was the one that is measured strongest in 8 of 10 crystals (whose spectra we took from memory), and no efficiency was set against a measured one."}, "notes": ["Strongest means of largest area. Widths aren't calculated, and a narrow line may stand taller.", "The values leave out spin–orbit coupling.", "The remaining notes are on the crystal's structure and ground state.", "A real form can lie above another if it is made at high pressure or temperature. DFT can also misrank two forms, as r²SCAN puts rutile above anatase, and hcp Co above bcc.", "In a wide-gap oxide of Ti, V, Nb, Ta, Mo or W, the gap in r²SCAN is typically 0 to 15% below the measured edge of absorption, by our tests."], "structure": {"cell": {"a": 4.724, "c": 9.191}, "sites": [["Mg", "2a", 0, 0, 0], ["Ta", "4e", 0, 0, 0.3322], ["O", "4f", 0.3106, 0.3106, 0], ["O", "8j", 0.2977, 0.2977, 0.3244]], "relaxed_in": "r²SCAN", "starting_structure": "a measured one from the Crystallography Open Database"}, "values": {"lines_allowed_by_symmetry": 16, "strongest_line_cm-1": 699, "strongest_line_percent_of_area": 32, "strongest_line_efficiency_1e-9_per_cm_per_sr": 190, "total_efficiency_1e-9_per_cm_per_sr": 570, "lines": [{"frequency_cm-1": 25, "symmetry": "Eg", "area_percent_of_strongest": null, "kinetic_energy_and_motion": "Ta 100%"}, {"frequency_cm-1": 138, "symmetry": "B1g", "area_percent_of_strongest": 1, "kinetic_energy_and_motion": "O 100%"}, {"frequency_cm-1": 177, "symmetry": "Eg", "area_percent_of_strongest": 30, "kinetic_energy_and_motion": "Ta 75%, O 25%"}, {"frequency_cm-1": 213, "symmetry": "B2g", "area_percent_of_strongest": 5, "kinetic_energy_and_motion": "Ta 85%, O 15%"}, {"frequency_cm-1": 246, "symmetry": "A1g", "area_percent_of_strongest": 18, "kinetic_energy_and_motion": "Ta 98%"}, {"frequency_cm-1": 248, "symmetry": "Eg", "area_percent_of_strongest": 5, "kinetic_energy_and_motion": "O 80%, Ta 20%"}, {"frequency_cm-1": 329, "symmetry": "B1g", "area_percent_of_strongest": 19, "kinetic_energy_and_motion": "O 100%"}, {"frequency_cm-1": 419, "symmetry": "Eg", "area_percent_of_strongest": 35, "kinetic_energy_and_motion": "O 94%"}, {"frequency_cm-1": 441, "symmetry": "Eg", "area_percent_of_strongest": 9, "kinetic_energy_and_motion": "O 100%; stretches Ta–O"}, {"frequency_cm-1": 473, "symmetry": "A1g", "area_percent_of_strongest": 57, "kinetic_energy_and_motion": "O 99%; stretches Mg–O and Ta–O"}, {"frequency_cm-1": 536, "symmetry": "B2g", "area_percent_of_strongest": "<1", "kinetic_energy_and_motion": "O 92%; stretches Mg–O"}, {"frequency_cm-1": 565, "symmetry": "Eg", "area_percent_of_strongest": 6, "kinetic_energy_and_motion": "O 100%; stretches Ta–O"}, {"frequency_cm-1": 638, "symmetry": "A1g", "area_percent_of_strongest": 21, "kinetic_energy_and_motion": "O 100%; stretches Ta–O"}, {"frequency_cm-1": 698, "symmetry": "B2g", "area_percent_of_strongest": "<1", "kinetic_energy_and_motion": "O 94%; stretches Ta–O and Mg–O"}, {"frequency_cm-1": 699, "symmetry": "A1g", "area_percent_of_strongest": 100, "kinetic_energy_and_motion": "O 99%; stretches Ta–O and Mg–O"}, {"frequency_cm-1": 891, "symmetry": "B2g", "area_percent_of_strongest": "<1", "kinetic_energy_and_motion": "O 99%; stretches Ta–O"}], "optical_modes_by_where_symmetry_allows_them": {"Raman": "4A1g + 2B1g + 4B2g + 6Eg", "infrared": "4A2u + 8Eu", "neither Raman nor infrared": "A1u + 2A2g + 5B1u + B2u"}, "mean_electronic_permittivity": 4.68}, "ground_state": {"method": "r²SCAN", "program": "dft", "energy_above_hull_meV_per_atom": 6, "magnetic_order": "none"}, "notes_on_the_results": {"notes": ["Its lines under 50 cm⁻¹ aren't counted among the strongest, in the shares or in the efficiencies. They lie close to the laser's own line, and their areas go nearly as the inverse square of an unsure frequency. As calculated, and in percent of the strongest line above 50 cm⁻¹, the area is 66 at 25 cm⁻¹.", "A separate calculation of its harmonic spectrum, by frozen waves, found no imaginary mode at its own wavevectors.", "The remaining notes are on the crystal's structure and ground state.", "The crystal lies 6 meV per atom above another structure of this formula, one built by analogy with a form of CdTa₂O₆, in space group Pbcn."]}, "run_times": {"this_property": ["r²SCAN DFPT Γ-point phonons, permittivity and Born charges with their ground state (18 atoms, 75 k-points, 75-point k-mesh for the density and further k-points of its own for the field's response): 22 s on 16 vCPUs (AMD EPYC).", "r²SCAN DFPT Raman tensors and χ⁽²⁾ with their ground state (18 atoms, 32 k-points, 75-point k-mesh for the density and further k-points of its own for the field's response): 42 s on 16 vCPUs (AMD EPYC).", "Together these used 17 vCPU-minutes."]}}